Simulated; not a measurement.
{"formula": "Ca4MgSe5", "space_group": "R-3m", "property": "lattice thermal conductivity", "of": {"temperature_K": 600}, "method": {"name": "the phonons' Boltzmann equation with three-phonon, four-phonon and isotope scattering, and wave-like tunnelling between branches, on forces from r²SCAN+rVV10", "program": "The DFT code, phono3py 4.13 and FourPhonon 1.3, with our own scripts for the force constants", "known_error": "In our test of r²SCAN near 300 K on 44 crystals that are bonded in three dimensions, it lay typically 13% above single crystals' measured values and 50% above polycrystals', and one in ten was off by a factor of 2."}, "notes": ["Ca and Mg are ordered here on sites with like surroundings, over which a real sample may mix them at random. The conductivity is the ordered model's. Scattering by disorder is left out, so the disordered alloy's may be several times lower, above all where it mixes unlike masses.", "The conductivity is a mean over directions, for the perfect lattice as it is at 0 K, whether or not that survives to this temperature.", "The force constants were fitted to the forces in 96 randomly displaced supercells, with Born charges found by perturbation theory with r²SCAN.", "The strongest bonds set the cubic forces' share, which says little of a loosely held atom.", "The carriers' medians are weighted by the heat that each mode carries, and that of the free path needn't be the product of the other two. These medians follow whichever modes still carry the heat, so more scattering can raise them.", "Branches are counted from the lowest at each wavevector.", "The phonons' mesh has 867 wavevectors, and a listed mode's share of the heat is that of all its equivalent wavevectors together. The modes nearest Γ also stand for the longer waves that the mesh misses, so their shares, and those of the lowest frequencies, depend on the mesh. The four-phonon rates are sampled at random, so the lifetime and share of a mode that is scattered mostly that way can be far off.", "Tunnelling between branches is in the conductivity, and is left out of the shares of the heat and of the medians.", "An element's sites are numbered in the order in which the structure lists them.", "Wavevectors q are in the reciprocal axes of the conventional cell.", "The remaining notes are on the crystal's structure and ground state.", "The gap in r²SCAN+rVV10 is typically 20 to 30% too narrow, by our tests."], "structure": {"cell": {"a": 4.114, "c": 50.422}, "sites": [["Ca", "6c", 0, 0, 0.2009], ["Ca", "6c", 0, 0, 0.3974], ["Mg", "3a", 0, 0, 0], ["Se", "3b", 0, 0, 0.5], ["Se", "6c", 0, 0, 0.0983], ["Se", "6c", 0, 0, 0.3038]], "relaxed_in": "r²SCAN+rVV10", "starting_structure": "a calculated one from the Alexandria database"}, "values": {"conductivity_W_per_m_K": 3.2, "conductivity_by_axis_W_per_m_K": {"a": 3.1, "b": 3.1, "c": 3.6}, "isotopically_pure_conductivity_W_per_m_K": 3.3, "conductivity_in_100_nm_grains_W_per_m_K": 2.7, "conductivity_by_axis_within_one_100_nm_grain_W_per_m_K": {"a": 2.7, "b": 2.7, "c": 2.8}, "frequency_below_which_heat_is_carried_in_100_nm_grains_cm-1": {"50%": 93, "90%": 143}, "percent_of_heat_by_the_lowest_three_branches_in_100_nm_grains": 36, "lattice_thermal_diffusivity_mm2_per_s": 1.9, "isochoric_heat_capacity_MJ_per_m3_K": 1.66, "heat_carriers": {"median_free_path_nm": 7.7, "median_speed_km_per_s": 2.5, "median_lifetime_ps": 3.3, "percent_of_heat_capacity_that_carries_half_the_heat": 4.5}, "frequency_below_which_heat_is_carried_cm-1": {"50%": 84, "90%": 140}, "percent_of_heat_by_frequency_cm-1": {"0 to 40": 20, "40 to 60": 14, "60 to 80": 13, "80 to 100": 16, "100 to 120": 15, "120 to 140": 12, "140 to 160": 4, "160 to 180": 1, "180 to 200": 1, "over 200": 4}, "percent_of_heat_by_branch": {"1": 16, "2": 12, "3": 16, "4": 7, "5": 8, "6": 6, "7 to 30": 35}, "modes_that_carry_the_most_heat": [{"branch": 3, "at": "q = (0, 0, 1)", "equivalent_wavevectors": 2, "frequency_cm-1": 33, "speed_km_per_s": 5.0, "lifetime_ps": 55, "percent_of_heat": 4.4}, {"branch": 1, "at": "q = (0, 1/17, 1)", "equivalent_wavevectors": 6, "frequency_cm-1": 24, "speed_km_per_s": 2.8, "lifetime_ps": 41, "percent_of_heat": 2.3}, {"branch": 1, "at": "q = (1/17, 1/17, 0)", "equivalent_wavevectors": 6, "frequency_cm-1": 27, "speed_km_per_s": 2.8, "lifetime_ps": 47, "percent_of_heat": 2.0}, {"branch": 1, "at": "q = (1/17, 0, 1)", "equivalent_wavevectors": 6, "frequency_cm-1": 24, "speed_km_per_s": 2.8, "lifetime_ps": 36, "percent_of_heat": 1.9}, {"branch": 3, "at": "q = (1/17, 0, 0)", "equivalent_wavevectors": 6, "frequency_cm-1": 28, "speed_km_per_s": 5.1, "lifetime_ps": 11, "percent_of_heat": 1.8}, {"branch": 3, "at": "q = (1/17, 1/17, 1)", "equivalent_wavevectors": 12, "frequency_cm-1": 45, "speed_km_per_s": 2.6, "lifetime_ps": 29, "percent_of_heat": 1.8}, {"branch": 2, "at": "q = (2/17, 0, 1)", "equivalent_wavevectors": 6, "frequency_cm-1": 35, "speed_km_per_s": 2.5, "lifetime_ps": 52, "percent_of_heat": 1.7}, {"branch": 2, "at": "q = (1/17, 0, 1)", "equivalent_wavevectors": 6, "frequency_cm-1": 25, "speed_km_per_s": 2.9, "lifetime_ps": 18, "percent_of_heat": 1.1}], "heat_capacity_weighted_anharmonic_linewidth_percent_of_frequency": 4.0, "that_linewidth_without_four_phonon_scattering_percent": 2.1, "cubic_forces_at_classical_thermal_displacements_percent_of_harmonic": 27, "four_phonon_percent_of_heat_carrying_phonons_scattering": 21, "tunnelling_percent_of_conductivity": 14}, "ground_state": {"method": "r²SCAN+rVV10", "program": "dft", "energy_above_hull_meV_per_atom": 14, "magnetic_order": "none"}, "notes_on_the_results": {"notes": ["The conductivity would be 29% higher without four-phonon scattering, and 1% higher in the relaxation-time approximation.", "Our own correction for the longest sound waves, which phono3py's mesh samples poorly, gives 6% of the conductivity.", "The grains' walls are taken to scatter every phonon. The conductivity in grains includes 0.46 W/(m K) of tunnelling, which was calculated again with the walls' scattering added to the modes' widths. The values by axis within one grain include tunnelling.", "Tunnelling isn't calculated again for the mean values without four-phonon scattering and with one isotope of each element, but is held at 0.45 W/(m K).", "By the fitted force constants, the lowest optical mode at Γ is 61 cm⁻¹, moving the atoms mostly perpendicular to c, with 70% of its kinetic energy on Se (43% on Se2 and 27% on Se3) and 30% on Ca (23% on Ca2); and the lowest mode of the waves that double the cell, at q = (0, 0, 3/2), is 30 cm⁻¹, moving the atoms mostly perpendicular to c, with 67% of its kinetic energy on Se (34% on Se2 and 25% on Se1) and 33% on Ca (23% on Ca1 and 10% on Ca2). Under 40 cm⁻¹ the fit can be off by tens of cm⁻¹, and can hide a weak instability. A mode can be low because its atoms are heavy, so these shares needn't show which atom is held most loosely.", "A separate calculation of its harmonic spectrum, by frozen waves, found no imaginary mode at its own wavevectors."]}, "run_times": {"this_property": ["Drawing of randomly displaced supercells: 1 s on 4 vCPUs (AMD EPYC).", "r²SCAN+rVV10 single point, 92 runs: from 8 s (30 atoms, 9 k-points) to 42 s (50 atoms, 24 k-points) on 16 vCPUs (AMD EPYC), summing to 18 min.", "r²SCAN+rVV10 single point, 8 runs: from 14 s (40 atoms, 4 k-points) to 21 s (30 atoms, 8 k-points) on 4 vCPUs (AMD EPYC), summing to 2.3 min.", "r²SCAN DFPT permittivity and Born charges with their ground state (10 atoms, 49 k-points, further k-points of its own for the field's response): 26 s on 16 vCPUs (AMD EPYC).", "phono3py and FourPhonon, phonon Boltzmann transport with three-phonon scattering and randomly sampled four-phonon processes, after a fit of force constants to given forces (10 atoms, 867 three-phonon q-points): 2.6 min on 16 vCPUs (Intel Xeon).", "Together these used 5.9 vCPU-hours."]}}